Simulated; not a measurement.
{"formula": "C14H4Br10", "space_group": "P-1", "property": "Bader charges", "method": {"name": "r²SCAN+rVV10, with Bader's analysis of the density", "program": "our DFT code", "known_error": "In our tests on over 100 crystals, our DFT code's and VASP's mean charges of an element differed by 0.01 e in the median, and by about 0.3 e at most, in perchlorates, where our DFT code's match a calculation with all the electrons."}, "notes": ["Sites are numbered by element in the order of the structure's list, and are given only where an element's atoms differ by 0.05 e or more.", "A Bader charge is not an oxidation state: in a salt it's usually smaller, and in an alloy it also counts how the atoms share the space.", "Our own script averages the atoms' charges, and gives any maximum of the density on a bond between two like atoms of a non-metal or metalloid to those atoms.", "The remaining notes are on the crystal's structure and ground state.", "In a crystal of molecules, the gap in r²SCAN+rVV10 was typically 35 to 45% narrower than by G₀W₀ in our tests."], "structure": {"cell": {"a": 7.646, "b": 7.891, "c": 9.04, "alpha": 94.2, "beta": 106.74, "gamma": 111.52}, "sites": [["C", "2i", 0.0525, 0.4332, -0.0017], ["C", "2i", 0.0903, 0.7659, 0.0775], ["C", "2i", 0.1432, 0.8367, 0.2384], ["C", "2i", 0.174, 0.892, 0.9897], ["C", "2i", 0.2673, 0.0229, 0.3083], ["C", "2i", 0.3004, 0.0782, 0.057], ["C", "2i", 0.3459, 0.1447, 0.2168], ["H", "2i", 0.1392, 0.4377, 0.119], ["H", "2i", 0.1569, 0.4813, 0.9344], ["Br", "2i", 0.0403, 0.6749, 0.3655], ["Br", "2i", 0.1161, 0.8088, 0.7733], ["Br", "2i", 0.3224, 0.1102, 0.5228], ["Br", "2i", 0.4063, 0.2431, 0.9334], ["Br", "2i", 0.4922, 0.6032, 0.6908]], "relaxed_in": "r²SCAN+rVV10", "starting_structure": "a measured one from the Crystallography Open Database"}, "values": {"mean_charges_e": {"C": 0.0, "H": 0.05, "Br": -0.02}, "charges_of_unlike_sites_e": {"C1": 0.02, "C2": 0.08, "C3": -0.05, "C4": -0.05, "C5": 0.0, "C6": -0.02, "C7": -0.01}, "mean_basin_volumes_Å3": {"C": 9.4, "H": 5.6, "Br": 32.2}}, "ground_state": {"method": "r²SCAN+rVV10", "program": "our DFT code", "energy_above_hull_meV_per_atom": 210, "magnetic_order": "none"}, "run_times": {"this_property": ["Our DFT code, r²SCAN+rVV10 single point with Bader charges (28 atoms, 100 k-points): 26 s on 16 vCPUs (AMD EPYC)."]}}